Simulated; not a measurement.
{"formula": "CsMn2V2O7Cl", "space_group": "Pma2", "property": "band gap and magnetic moments under pressure", "method": {"name": "r²SCAN+U (U = 1.7 eV on Mn and 1 eV on V), from cells of slightly less and more volume with the shape and atoms relaxed, at 0 K", "program": "dft", "known_error": "In our tests of r²SCAN on nine mostly stiff crystals without moments, the gap's dE/d ln V was on average 1.0 eV from the measured one and its dE/dP 7 meV per GPa, though a soft crystal's error per GPa can be many times that, and those tests say nothing of a magnet's slopes."}, "notes": ["The remaining notes are on the crystal's structure and ground state.", "In our tests on oxides of divalent Mn or Ni, the gap in r²SCAN with a U was mostly too narrow, by up to 1.8 eV.", "r²SCAN+U can choose the wrong magnetic order, or give one to a crystal that really has none."], "structure": {"cell": {"a": 14.924, "b": 5.546, "c": 5.311}, "sites": [["Cs", "2c", 0.25, 0.0393, 0], ["Mn", "2a", 0, 0, 0.4132], ["Mn", "2b", 0, 0.5, 0.0308], ["V", "4d", 0.1366, 0.5178, 0.5061], ["O", "2c", 0.25, 0.4246, 0.4539], ["O", "4d", 0.0688, 0.3259, 0.3379], ["O", "4d", 0.1139, 0.5027, 0.815], ["O", "4d", 0.1203, 0.8006, 0.4036], ["Cl", "2a", 0, 0, 0.8958]], "relaxed_in": "r²SCAN+U (U = 1.7 eV on Mn and 1 eV on V)", "starting_structure": "a calculated one from the Materials Project"}, "values": {"gap_slope_with_pressure_meV_per_GPa": null, "gap_slope_with_log_volume_eV": null, "least_direct_gap_slope_with_log_volume_eV": null, "log_moment_slope_with_log_volume": null, "hydrostatic_bulk_modulus_GPa": null}, "ground_state": {"method": "r²SCAN+U", "program": "dft", "energy_above_hull_meV_per_atom": 3, "band_gap_eV": 2.19, "magnetic_order": "antiferromagnetic"}, "notes_on_the_results": {"notes": ["Under pressure the cell shears or folds, by up to 5.5%, so no slope is given."]}, "run_times": {"this_property": ["r²SCAN+U relaxation in a fixed cell, 7 runs (52 atoms, 48 k-points, spin-polarised): from 2.9 min to 3.9 min (both of those: 7 steps) on 16 vCPUs (AMD EPYC), summing to 22 min."]}}